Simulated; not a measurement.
{"formula": "CsFeO2", "space_group": "Fd-3m", "property": "magnetic ordering temperature, exchange couplings and magnons", "method": {"name": "r²SCAN linear response, with a classical Monte Carlo", "program": "The DFT code and UppASD 6.0.2", "known_error": "On insulators it came within a fifth of the measured ordering temperature for 10 of 16 in our first test, but within a quarter for only 3 of 11 in a second, where it gave 0.5 to 5 times the measured one."}, "notes": ["The spins are turned slightly, with all the electrons free to relax, and the energy is mapped on E = −Σ J e·e over pairs of unit vectors, so a positive J favours parallel spins.", "The magnons are from linear spin-wave theory without anisotropy.", "The response is on a k-mesh of 125 points, with 92 empty bands and a smearing of 0.05 eV.", "The response leaves out the U with which the crystal was relaxed.", "The Curie–Weiss temperature is much rougher than an ordering temperature, and can have the wrong sign where couplings compete.", "A coupling's neighbours are the number of such pairs that an atom of its first site has, on average.", "With the same couplings, quantum spins S would have mean-field and Curie–Weiss temperatures (S + 1)/S times as large as these classical ones.", "For Cr, Mn, Fe and Ni, r²SCAN's couplings are about 1.1 to 1.7 times too strong (judging by Alaei et al., arXiv:2504.15764). Classical spins order too low, which partly hides that in the temperature.", "The remaining notes are on the crystal's structure and ground state.", "A real form can lie above another if it is made at high pressure or temperature. DFT can also misrank two forms, as r²SCAN puts rutile above anatase, and hcp Co above bcc.", "In our tests on oxides, the gap in r²SCAN with a U missed measured ones by 0.5 eV on average, and was about as often too wide as too narrow.", "r²SCAN+U can choose the wrong magnetic order, or give one to a crystal that really has none."], "values": {"neel_temperature_K": 1150, "mean_field_temperature_K": 1780, "curie_weiss_temperature_K": -1700, "model_keeps_the_order": true, "magnon_bandwidth_meV": 206, "fastest_magnon_speed_km_per_s": 67, "mean_spins_with_what_they_induce_μB": {"Fe": 4.51}, "chief_couplings": [{"pair": "Fe–Fe", "distance_Å": 3.7, "neighbours": 4, "spins": "opposed", "J_meV": -112.4}, {"pair": "Fe–Fe", "distance_Å": 6.04, "neighbours": 12, "spins": "parallel", "J_meV": 0.9}, {"pair": "Fe–Fe", "distance_Å": 7.08, "neighbours": 12, "spins": "opposed", "J_meV": -0.06}]}, "structure": {"origin_choice": 2, "cell": {"a": 8.538}, "sites": [["Cs", "8a", 0.125, 0.125, 0.125], ["Fe", "8b", 0.375, 0.375, 0.375], ["O", "16d", 0.5, 0.5, 0.5]], "relaxed_in": "r²SCAN+U (U = 2.5 eV on Fe)", "starting_structure": "a calculated one from the Materials Project"}, "ground_state": {"method": "r²SCAN+U", "program": "dft", "energy_above_hull_meV_per_atom": 23, "magnetic_order": "antiferromagnetic"}, "notes_on_the_results": {"notes": ["In this calculation it is an insulator.", "All of one atom's couplings add up to: Fe +461 meV. In such a sum each counts as positive where it favours this order. The model fades them out between 7 and 14 Å, and each sum is of the faded ones, though the chief couplings are given whole. In the model, parallel spins lie 450 meV per spin above this order, with the structure held.", "In the model this order is stable against every small turn, so no spiral, canting or other order lies lower.", "The remaining notes are on the crystal's structure and ground state.", "The crystal lies 23 meV per atom above another structure of this formula, one from the Materials Project in space group Pbca."]}, "run_times": {"this_property": ["r²SCAN single point (8 atoms, 5×5×5 k-mesh, spin-polarised, light settings): 6 s on 4 vCPUs (AMD EPYC).", "r²SCAN single point with exchange couplings (8 atoms, 5×5×5 k-mesh, spin-polarised): 94 s on 4 vCPUs (AMD EPYC).", "UppASD, classical Heisenberg Monte Carlo temperature scan with the model's ground state and spin waves (2 spins and 158 couplings per cell, supercells of some thousands of spins): 20 s on 16 vCPUs (Intel Xeon).", "Together these used 12 vCPU-minutes."]}}